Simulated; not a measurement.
{"formula": "Fe3NiN", "space_group": "Pm-3m", "property": "surface energy and work function", "of": {"face": "(1 0 0)", "terminations": ["FeNi, with Fe2N at 1.88 Å beneath it as cut", "Fe2N, with FeNi at 1.88 Å beneath it as cut"]}, "method": {"name": "r²SCAN on a slab", "program": "dft", "known_error": "In our r²SCAN tests on four faces of Fe and Ni, work functions were 0.25 to 1.0 eV too low, and Fe's mean surface energy matched measurement; other magnets' are untested."}, "notes": ["The slab was started in the crystal's magnetic order, and no other was tried at the face.", "The surface stress is rough: in our test on one face of a metal, it went from 0.8 to 1.9 N/m with the mesh and the thickness.", "The moments are sizes, for each element's outermost atoms, however deep those lie. Each is within a sphere whose radius is about 0.4 of its atom's shortest bond, so a change in that bond at the face changes the value by that alone.", "The cut breaks 28.2 Fe–Fe (2.66 Å), 28.2 Fe–Ni (2.66 Å) and 7.1 Fe–N (1.88 Å) bonds per nm², for the two new faces together.", "The slab's two sides differ, so its energy and stress are their means, and any pair of numbers is in the order of the terminations.", "The slab is bare and stoichiometric. A learned potential (PET-OMat) chose its cut and starting positions, from which r²SCAN relaxed it, with its middle held. A reconstruction may have been missed, and no other thickness was tried.", "The remaining notes are on the crystal's structure and ground state.", "r²SCAN can give a metal moments that are too large, or that the real one lacks, and can choose the wrong order."], "caution": "The crystal's structure or ground state is in some doubt; see the notes after the results.", "structure": {"cell": {"a": 3.766}, "sites": [["Fe", "3c", 0, 0.5, 0.5], ["Ni", "1a", 0, 0, 0], ["N", "1b", 0.5, 0.5, 0.5]], "relaxed_in": "r²SCAN", "starting_structure": "a calculated one from the Materials Project", "slab": {"atoms": 15, "thickness_A": 11.3, "surface_cell": {"a": 3.77, "b": 3.77, "gamma": 90.0}}}, "values": {"mean_surface_energy_J_per_m2": 1.8, "work_function_eV": [4.57, 4.27], "mean_tensile_surface_stress_averaged_over_directions_N_per_m": 1.4, "outer_atoms_move_out_from_slab_middle_A": [{"Fe": 0.1, "Ni": -0.23}, {"Fe": -0.19, "N": 0.13}], "moment_within_spheres_of_topmost_atoms_μB": [{"Fe": 3.14, "Ni": 0.9}, {"Fe": 2.78, "Ni": 0.91}], "their_moment_within_spheres_in_the_crystal_μB": [{"Fe": 2.57, "Ni": 0.85}, {"Fe": 2.57, "Ni": 0.85}]}, "ground_state": {"method": "r²SCAN", "program": "dft", "energy_above_hull_meV_per_atom": 57, "magnetic_order": "ferromagnetic"}, "notes_on_the_results": {"notes": ["The remaining notes are on the crystal's structure and ground state.", "Learned potentials relaxed some other structures of this formula and put them higher, and DFT didn't calculate them, so one may still be lower."]}, "run_times": {"this_property": ["The learned potential PET-OMat, first guess at the structure, which DFT may not use (5 atoms): 8 s on 4 vCPUs (AMD EPYC).", "The learned potential PET-OMat, screening and relaxations of candidate slabs, 3 runs (at most 96 atoms): from 35 s (1 face) to 2.7 min (7 faces) on 16 vCPUs (AMD EPYC), summing to 4.0 min.", "r²SCAN relaxation in a fixed cell, 5 runs (spin-polarised, cell with vacuum): from 27 s (15 atoms, 100 k-points, 5 steps) to 3.4 min (50 atoms, 28 k-points, 8 steps) on 16 vCPUs (AMD EPYC), summing to 6.8 min.", "r²SCAN single point, 7 runs (spin-polarised): from 22 s (15 atoms, 225 k-points, cell with vacuum) to 2.6 min (50 atoms, 66 k-points, cell with vacuum) on 16 vCPUs (AMD EPYC), summing to 8.9 min.", "r²SCAN single point, 3 runs (5 atoms, spin-polarised): from 26 s (4,050 k-points) to 72 s (4,125 k-points) on 4 vCPUs (AMD EPYC), summing to 2.8 min.", "Together these used 5.5 vCPU-hours.", "These runs were for 5 cuts of its faces together."]}}